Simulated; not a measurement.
{"formula": "SrCa8As6", "space_group": "R-3", "property": "point defect", "of": {"defect": "interstitial As"}, "method": {"name": "r²SCAN+rVV10 supercell at one k-point, searched from several starting structures in PBEsol, corrected for its size, and set against HSE06's band edges", "program": "VASP 6.6.1, with our DFT code for the band edges and the permittivity, and pydefect 0.10.1 for the correction", "known_error": "This sort of defect wasn't checked systematically, but donors' levels deeper than 0.1 eV were 0.4 eV from measured ones on average, and anion vacancies' 0.6 eV, and localised holes were up to 0.8 eV too deep; formation energies were 0.5 eV off for Schottky and Frenkel pairs, nearly all in halides, and a like calculation of neutral oxygen vacancies was 0.8 eV off."}, "notes": ["Charges from +3 to −3 were calculated, in a supercell of 60 atoms whose images lie 12.0 Å apart. There, at one mean-value k-point, away from Γ, VASP relaxed 24 defect structures with PBEsol, and then, with r²SCAN+rVV10, the best at each charge that the defect held. A relaxation stops, often at its first step in the second functional, once it is predicted to gain under 4 meV more in the first or 8 meV in the second, and that gain is counted. One that runs out of steps may have up to 50 meV left. The size correction (after Kumagai and Oba) uses a static permittivity of 12.7 to 16.7 by axis.", "The remaining notes are on the crystal's structure and ground state.", "The gap in r²SCAN+rVV10 is typically 20 to 30% too narrow, by our tests."], "caution": "Some of these results are doubtful; see the notes after them.", "structure": {"cell": {"a": 8.282, "c": 21.805}, "sites": [["Sr", "3a", 0, 0, 0], ["Ca", "6c", 0, 0, 0.333], ["Ca", "18f", 0.0006, 0.335, 0.7816], ["As", "18f", 0.0008, 0.3375, 0.9224]], "relaxed_in": "r²SCAN+rVV10", "starting_structure": "a calculated one from the Alexandria database"}, "values": {"host_band_gap_eV": 2.05, "stable_charges": [1, 0, -1, -2, -3], "transition_levels": [{"charges": "+1/0", "above_valence_band_eV": 0.74, "below_conduction_band_eV": 1.31}, {"charges": "0/-1", "above_valence_band_eV": 0.76, "below_conduction_band_eV": 1.29}, {"charges": "-1/-2", "above_valence_band_eV": null, "below_conduction_band_eV": null}, {"charges": "-2/-3", "above_valence_band_eV": 1.55, "below_conduction_band_eV": 0.5, "kind": "hole localised at the defect"}], "formation_energy_with_fermi_level_at_valence_band_top_eV": {"+3": 2.12, "+2": 1.83, "+1": 1.77, "0": 2.52, "-1": 3.27, "-2": 4.51, "-3": 6.06}, "formation_energy_with_fermi_level_in_mid_gap_eV": 2.25, "growth_for_these_energies": {"favours_the_defect": "most", "chemical_potentials_from_elements_at_0_K_eV": {"As": -1.4}, "in_equilibrium_with": ["the phases into which the crystal would decompose, in its place", "solid Ca₃As₂ from our own calculations", "solid Ca₄As₃ from the Materials Project"]}, "opposite_growth": {"chemical_potentials_from_elements_at_0_K_eV": {"As": -2.77}, "in_equilibrium_with": ["the phases into which the crystal would decompose, in its place", "solid Ca₃As₂ from our own calculations", "solid Ca₅As₃ from the Materials Project"], "adds_to_formation_energy_eV": 1.37}, "unpaired_electrons": {"+1": 0, "0": 1, "-1": 0, "-2": 1, "-3": 0}, "capture_of_a_carrier": {"charge_before": 0, "captures": "electron", "zero_phonon_line_eV": 1.29, "relaxation_energy_eV": 0.29, "mean_phonon_energy_meV": 23, "huang_rhys_factor": 12.9, "classical_barrier_to_nonradiative_capture_eV": 0.85, "emission_peak_if_radiative_eV": 1.0, "emission_width_at_300_K_eV": 0.3}}, "ground_state": {"method": "r²SCAN+rVV10", "program": "our DFT code", "energy_above_hull_meV_per_atom": 20, "magnetic_order": "none"}, "notes_on_the_results": {"notes": ["Aligned by the mean electrostatic potential, HSE06's valence-band top lies 0.16 eV below r²SCAN+rVV10's, and its conduction-band bottom 0.19 eV above r²SCAN+rVV10's, whose gap is 1.69 eV with the supercell's settings. Unless it is said below, a deep level stays put while those edges move, so its depth changes by that edge's shift.", "The level (−1/−2) isn't settled, since if the localised hole comes out too deep, it comes out too near the valence band. The crossing (−1/−3) doesn't depend on that, and lies 1.40 eV above the valence-band top. At the level (−2/−3) the hole is localised on a pair of As that were 3.68 Å apart. Its energy is taken from the orbital that it empties, in the distorted cell with that orbital filled, since r²SCAN would spread it out, and moves with the valence-band top from r²SCAN to HSE06. In our tests holes that spread this far over their neighbours came out 0.2 to 0.3 eV too deep in a cell of the usual size.", "At a charge of −3, it has 6 Ca at 2.83 Å and 1 Sr at 3.48 Å. At a charge of −1, it has 1 As at 2.58 Å and 6 Ca at 2.82 to 3.12 Å. At a charge of 0, with one unpaired electron and 38% of the atoms' spin on one As, it has 1 As at 2.54 Å and 3 Ca at 2.86 to 2.90 Å. At a charge of +1, it has 2 As at 2.56 Å and 5 Ca at 2.86 to 3.11 Å, and 2 Ca atoms have moved 0.7 to 0.9 Å off their sites. At a charge of −2 the defect has the localised hole. It is shared by two As, which close from 3.68 to 3.52 Å and hold 34% and 14% of its orbital.", "At a charge of +3 it or the atoms near it can rearrange, but the best such structure that was found misses being stable by 0.35 eV where it comes nearest: it has 3 As at 2.63 to 2.74 Å and 3 Ca at 3.08 Å.", "These energies put the crystal 20 meV per atom above its competing phases of other formulas, which is within the functional's error, so it is taken as level with them, which narrows the chemical potentials' range or fixes them. From its element at 0 K, whatever else that would form, it costs 1.40 eV less.", "At a charge of 0 the defect can capture an electron from the conduction-band bottom, which frees 1.29 eV. The atoms then move, by 2.6 amu^½ Å in mass-weighted distance, and give 0.29 eV to phonons, so the emission peaks at 1.00 eV. Of that relaxation, 0.12 eV is the correction for the cell's size, mostly for the ions' polarisation beyond it. The motion and its forces are only those within the cell. By the forces that set off that motion, the phonons' mean energy is 23 meV, and so the Huang–Rhys factor is 13. That makes the band 0.19 eV wide at half its height in the cold, and 0.30 eV at 300 K. The two states' parabolas cross 0.85 eV up, which is the classical barrier to capture without light. Any error in HSE06's gap passes into these energies. Stiff modes rule the phonons' mean energy, so the Huang–Rhys factor is a lower bound. In our tests in GaN, this method's emission peaks were 0.15 to 0.9 eV too low.", "At a charge of +3 at least one starting structure didn't settle, or rearranged the whole cell, and is left out.", "These numbers aren't settled, and are only for information. Counted from the valence-band top, the runs put the level (−1/−2) at 1.24 eV.", "With the Fermi level less than 0.03 eV below the conduction-band bottom its energy is below zero, so it would form until it had pushed the Fermi level back.", "The charges 0 and −2 are stable by 0.15 eV at most, which is within this method's error, so they may not all be stable. Each charge's spin was chosen at a k-point that splits degenerate levels, and in PBEsol unless another came close there, so a higher one may be the true one. Only its likeliest places were calculated, so a lower one may have been missed. Only the nearest neighbours are listed, so longer bonds may be left out."]}, "run_times": {"this_property": ["Our DFT code, r²SCAN single point, 2 runs (15 atoms): 11 s (3×3×3 k-mesh) and 18 s (98 k-points) on 4 vCPUs (AMD EPYC).", "Our DFT code, r²SCAN single point with band energies, 2 runs (15 atoms, 3×3×3 k-mesh): 10 s (bands at 31 k-points) and 11 s (bands at 44 k-points) on 16 vCPUs (AMD EPYC).", "Our DFT code, r²SCAN single point with band energies (15 atoms, 3×3×3 k-mesh, bands at 7 k-points): 15 s on 4 vCPUs (AMD EPYC).", "Our DFT code, HSE06 single point with band energies (15 atoms, 3×3×3 k-mesh, bands at 4 k-points): 1.8 min on 16 vCPUs (AMD EPYC).", "Our DFT code, r²SCAN single point with band energies (15 atoms, 4×4×4 k-mesh, bands at 4 k-points): 9 s on 4 vCPUs (AMD EPYC).", "Our DFT code, r²SCAN DFPT Γ-point phonons, permittivity and Born charges with their ground state (15 atoms, 50 k-points, further k-points of its own for the field's response): 70 s on 16 vCPUs (Intel Xeon).", "pydefect, finite-size charge corrections, 36 runs: 2 to 5 s each on 4 vCPUs, summing to 78 s.", "Its runs, timed or not, include those on the perfect crystal, and any on an element, but not those behind its hull of competing phases."]}}